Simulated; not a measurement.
{"series": "Rh(C2H4)2(Cp)* + O* → Rh(C2H4)2* + cyclo[CH(O)CHCHCHCH]* (Cp is cyclopentadienyl, C5H5), on the clean faces of conductors", "what_changes": "the face", "about": "These values are gathered from the members' own records, and the series may have further members that aren't given here. A pair of members is compared in the methods that have both. The methods disagree on it if two put it in opposite orders, each by more than any stated margin, and it's otherwise too close to tell if one is within that margin. Signs are counted likewise. A percentage is null where the mean size is within the margin. Agreement between methods doesn't show that they're right.", "quantities": [{"quantity": "the reaction's energy, in eV", "methods_and_checks": ["Plane-wave PAW DFT. rev-vdW-DF2 made the structures and vibrations, from starts that learned potentials proposed, and r²SCAN+rVV10, optB88-vdW and RPBE are single points on those structures. optB88-vdW is close kin to rev-vdW-DF2, so their agreement shows little, and RPBE has no dispersion, so it binds large fragments too weakly. A star marks what is adsorbed. Each fragment is alone in its cell on a clean face, where a film that grows is crowded and rough. Energies are electronic, with no zero-point energy unless they say so. Against 9 binding energies of H, O and small molecules on Ru, Rh and Ir, derived from measurements, the mean absolute error was 0.33 eV (29% of the mean size) in rev-vdW-DF2, 0.49 (43%) in r²SCAN+rVV10, 0.33 (29%) in optB88-vdW and 0.29 (25%) in RPBE. In rev-vdW-DF2, all of them were too strong. RPBE's error is mostly that of NH₃ and two alkanes, which it binds too weakly or not at all. In rev-vdW-DF2, 7 differences between them of over 0.2 eV (0.61 on average) were 25% off, and 100% had the right sign. So rev-vdW-DF2 missed our pass mark (0.2 eV and 25%, with differences under 50% off and 85% right in sign). Trends between faces are barely tested. No measured case had a halogen, a precursor or a large ligand, or was on Mo or a compound. In all 26 whole reactions that were checked against tabulated enthalpies (of metal halides, carbonyls and RuO₄), all four methods put the way from the gaseous precursor to the film too far uphill, by a mean 1.6 to 1.9 eV a molecule (47% to 57% of the mean size). Their spread doesn't show this error, and how it's shared among the steps is unknown."], "members": [{"member": "Rh(100)", "note": "Rh(C2H4)2(Cp)* has a ring that lies on the slab, and holds its Rh by only one carbon, so it's well on the way to splitting.", "rev-vdW-DF2": -0.45, "r²SCAN+rVV10": -0.4, "optB88-vdW": -0.54, "RPBE": -0.73}, {"member": "Rh(111)", "note": "Rh(C2H4)2(Cp)* is taken as it lands from the gas, with no full bond from its Rh to the slab. A form with one may be much lower, and may be the one in which it lands on another face.", "rev-vdW-DF2": -0.9, "r²SCAN+rVV10": -1.0, "optB88-vdW": -0.9, "RPBE": -0.31}, {"member": "Rh(211)", "note": "Rh(C2H4)2(Cp)* has a ring that lies on the slab, and holds its Rh by only one carbon, so it's well on the way to splitting. Rh(C2H4)2* has a pose 0.15 eV lower in rev-vdW-DF2 that counts as broken, though its Rh–C distance is only 2.75 Å, so its energy depends on where a bond is taken to end.", "rev-vdW-DF2": -0.73, "r²SCAN+rVV10": -0.77, "optB88-vdW": -0.73, "RPBE": -1.09}], "agreement": {"margin": 0.05, "all methods but RPBE": {"on_each_member's_sign": {"agree": 3, "disagree": 0}, "on_each_pair's_order": {"agree": 3, "disagree": 0}}, "all methods": {"on_each_member's_sign": {"agree": 3, "disagree": 0}, "on_each_pair's_order": {"agree": 1, "disagree": 2}}, "r²SCAN+rVV10 against rev-vdW-DF2": {"on_each_member's_sign": {"agree": 3, "disagree": 0}, "on_each_pair's_order": {"agree": 3, "disagree": 0}, "mean_difference": -0.03, "mean_absolute_difference_as_percent_of_the_mean_size": 9.1, "mean_absolute_difference_in_changes_between_members_as_percent_of_their_mean_size": 33.3}, "optB88-vdW against rev-vdW-DF2": {"on_each_member's_sign": {"agree": 3, "disagree": 0}, "on_each_pair's_order": {"agree": 3, "disagree": 0}, "mean_difference": -0.03, "mean_absolute_difference_as_percent_of_the_mean_size": 4.3, "mean_absolute_difference_in_changes_between_members_as_percent_of_their_mean_size": 20.0}, "RPBE against rev-vdW-DF2": {"on_each_member's_sign": {"agree": 3, "disagree": 0}, "on_each_pair's_order": {"agree": 1, "disagree": 2}, "mean_difference": -0.0167, "mean_absolute_difference_as_percent_of_the_mean_size": 59.1, "mean_absolute_difference_in_changes_between_members_as_percent_of_their_mean_size": 211.1}}}, {"quantity": "the barrier, as the rise from the reactants to the highest of them, the top and the products, in eV", "methods_and_checks": ["Plane-wave PAW DFT. rev-vdW-DF2 made the structures and vibrations, from starts that learned potentials proposed, and r²SCAN+rVV10, optB88-vdW and RPBE are single points on those structures. optB88-vdW is close kin to rev-vdW-DF2, so their agreement shows little, and RPBE has no dispersion, so it binds large fragments too weakly. A star marks what is adsorbed. Each fragment is alone in its cell on a clean face, where a film that grows is crowded and rough. Energies are electronic, with no zero-point energy unless they say so. Against 15 barriers of small molecules on Ru, Rh, Ir and NiAl, derived from measurements (three are those of functionals that match molecular beams, one of them RPBE), the mean absolute error was 0.41 eV (46% of the mean size) in rev-vdW-DF2, 0.50 (55%) in r²SCAN+rVV10, 0.35 (39%) in optB88-vdW and 0.16 (18%) in RPBE. On average rev-vdW-DF2 put the 7 from the gas 0.56 eV (77%) too low, the 5 splittings on the surface 0.29 eV (31%) too low and the 3 recombinations 0.28 eV (22%) too high. In rev-vdW-DF2, 29 differences between them of over 0.2 eV (0.87 on average) were 58% off, and 86% had the right sign. So rev-vdW-DF2 missed our pass mark (0.2 eV and 25%, with differences under 50% off and 85% right in sign). RPBE met it. Trends between faces are barely tested. No measured case had a halogen, a precursor or a large ligand, or was on Mo or a silicide. In all 26 whole reactions that were checked against tabulated enthalpies (of metal halides, carbonyls and RuO₄), all four methods put the way from the gaseous precursor to the film too far uphill, by a mean 1.6 to 1.9 eV a molecule (47% to 57% of the mean size). Their spread doesn't show this error, and how it's shared among the steps is unknown."], "members": [{"member": "Rh(100)", "note": "Rh(C2H4)2(Cp)* has a ring that lies on the slab, and holds its Rh by only one carbon, so it's well on the way to splitting. ", "rev-vdW-DF2": 1.3, "r²SCAN+rVV10": 1.43, "optB88-vdW": 1.26, "RPBE": 1.51}, {"member": "Rh(111)", "note": "On the lowest proposed path DFT couldn't converge this step's saddle, so the barrier is only an estimate, which may be too high or too low. Rh(C2H4)2(Cp)* is taken as it lands from the gas, with no full bond from its Rh to the slab. A form with one may be much lower, and may be the one in which it lands on another face. The minimum just before the top, with the reactants side by side, lies 0.11 eV below them apart, so the barrier from there is that much higher.", "rev-vdW-DF2": 0.63, "r²SCAN+rVV10": 0.47, "optB88-vdW": 0.81, "RPBE": 1.56}, {"member": "Rh(211)", "note": "On the lowest proposed path DFT couldn't converge this step's saddle, so the barrier is only an estimate, which may be too high or too low. Rh(C2H4)2(Cp)* has a ring that lies on the slab, and holds its Rh by only one carbon, so it's well on the way to splitting. Rh(C2H4)2* has a pose 0.15 eV lower in rev-vdW-DF2 that counts as broken, though its Rh–C distance is only 2.75 Å, so its energy depends on where a bond is taken to end. ", "rev-vdW-DF2": 0.79, "r²SCAN+rVV10": 0.83, "optB88-vdW": 0.76, "RPBE": 0.54}], "agreement": {"margin": 0.05, "all methods but RPBE": {"on_each_member's_sign": {"agree": 3, "disagree": 0}, "on_each_pair's_order": {"agree": 2, "disagree": 0, "too_close_to_tell": 1}}, "all methods": {"on_each_member's_sign": {"agree": 3, "disagree": 0}, "on_each_pair's_order": {"agree": 1, "disagree": 1, "too_close_to_tell": 1}}, "r²SCAN+rVV10 against rev-vdW-DF2": {"on_each_member's_sign": {"agree": 3, "disagree": 0}, "on_each_pair's_order": {"agree": 3, "disagree": 0}, "mean_difference": 0.00333, "mean_absolute_difference_as_percent_of_the_mean_size": 12.1, "mean_absolute_difference_in_changes_between_members_as_percent_of_their_mean_size": 43.3}, "optB88-vdW against rev-vdW-DF2": {"on_each_member's_sign": {"agree": 3, "disagree": 0}, "on_each_pair's_order": {"agree": 2, "disagree": 0, "too_close_to_tell": 1}, "mean_difference": 0.0367, "mean_absolute_difference_as_percent_of_the_mean_size": 9.2, "mean_absolute_difference_in_changes_between_members_as_percent_of_their_mean_size": 32.8}, "RPBE against rev-vdW-DF2": {"on_each_member's_sign": {"agree": 3, "disagree": 0}, "on_each_pair's_order": {"agree": 1, "disagree": 1, "too_close_to_tell": 1}, "mean_difference": 0.297, "mean_absolute_difference_as_percent_of_the_mean_size": 51.1, "mean_absolute_difference_in_changes_between_members_as_percent_of_their_mean_size": 176.1}}}]}